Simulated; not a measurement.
{"formula": "Co2Fe3Sn(PO4)6", "space_group": "P1", "property": "orbital make-up of the electronic states", "method": {"name": "r²SCAN+U (U = 2.3 eV on Co and 2.5 eV on Fe), with Löwdin's projections of the states", "program": "our DFT code", "known_error": "In our tests on eleven compounds of Cr to Ni, VASP's U, which acts on other orbitals than our DFT code's, gave the d states 1 to 9 points more of the valence edge, in one made the lowest empty state another band's, and moved the d states' centre up by up to 0.4 eV and the anion's p down by up to 0.6 in the five where those were compared, while another choice of orbitals often changes a share by 10 to 60% of itself."}, "notes": ["Our DFT code projects the states on free atoms' orbitals, made orthogonal by Löwdin's method, and our own script averages over energy, so counts and shares are approximate.", "A shell's centre is the mean energy of the middle 80% of its filled states, over all its element's atoms, and its marks are the means around their 10% and 90% points. Its count includes its share of the bonds, so a formally empty shell has one too.", "What a shell has below the lowest energy that is counted, as in the 2s bands of N, O and F, is left out, so its count can be short.", "Energies are from the Fermi level, and states are counted down to −12 eV, or −17 for Sn 5s. A shell may have gaps between its marks, so its centre is a mean and needn't be a level. Weight in a distant band can pull a mark far out, and the centre too.", "The U lowers the filled states of the shell that it acts on and raises the empty ones, so these figures depend on its size.", "Densities of states are of both spins, and are converged to about 5%, except beside narrow peaks and in dips. Those at the Fermi level are averaged over about 0.1 eV, so beside a steep edge they take in its tail.", "The rest of the states lies in shells that aren't named, such as most elements' outer s, or in no orbital, as between the atoms. Most metals' empty p shells aren't projected on, so their neighbours' counts and shares take in part of that weight.", "These states are calculated without spin–orbit coupling, which would split Sn 5p.", "The remaining notes are on the crystal's structure and ground state.", "r²SCAN+U can choose the wrong magnetic order, or give one to a crystal that really has none.", "With a U, an order of the d orbitals can distort a crystal far more than it really does."], "caution": "The crystal's structure or ground state is in some doubt; see the notes after the results.", "structure": {"cell": {"a": 8.433, "b": 8.455, "c": 8.469, "alpha": 61.03, "beta": 61.09, "gamma": 61.21}, "sites": [["Co", "1a", 0, 0, 0], ["Co", "1a", 0.4946, 0.4952, 0.4966], ["Fe", "1a", 0.1445, 0.147, 0.1449], ["Fe", "1a", 0.353, 0.3553, 0.354], ["Fe", "1a", 0.8541, 0.8558, 0.8533], ["Sn", "1a", 0.6424, 0.6426, 0.6405], ["P", "1a", 0.0466, 0.4504, 0.7514], ["P", "1a", 0.2453, 0.957, 0.546], ["P", "1a", 0.449, 0.7521, 0.0464], ["P", "1a", 0.5467, 0.2464, 0.9568], ["P", "1a", 0.7508, 0.0502, 0.4494], ["P", "1a", 0.9569, 0.5486, 0.2448], ["O", "1a", 0.0004, 0.3933, 0.1751], ["O", "1a", 0.0609, 0.2518, 0.9092], ["O", "1a", 0.089, 0.941, 0.7455], ["O", "1a", 0.1075, 0.5087, 0.3193], ["O", "1a", 0.1761, 0.9976, 0.3913], ["O", "1a", 0.2426, 0.439, 0.592], ["O", "1a", 0.2488, 0.9076, 0.0612], ["O", "1a", 0.319, 0.1093, 0.5035], ["O", "1a", 0.3939, 0.173, 0.998], ["O", "1a", 0.4037, 0.7555, 0.5598], ["O", "1a", 0.4373, 0.5935, 0.2418], ["O", "1a", 0.4867, 0.6831, 0.8914], ["O", "1a", 0.5011, 0.3211, 0.1088], ["O", "1a", 0.5584, 0.405, 0.7557], ["O", "1a", 0.5916, 0.2458, 0.4351], ["O", "1a", 0.6052, 0.8249, 0.9974], ["O", "1a", 0.6826, 0.8942, 0.4854], ["O", "1a", 0.7477, 0.0928, 0.94], ["O", "1a", 0.7548, 0.5604, 0.4033], ["O", "1a", 0.8182, 0.003, 0.608], ["O", "1a", 0.8925, 0.4825, 0.6829], ["O", "1a", 0.9093, 0.063, 0.2513], ["O", "1a", 0.9401, 0.7485, 0.0889], ["O", "1a", 0.9948, 0.6102, 0.819]], "relaxed_in": "r²SCAN+U (U = 2.3 eV on Co and 2.5 eV on Fe)", "starting_structure": "a calculated one from the Alexandria database"}, "values": {"filled_shells": {"Co 3d": {"electrons_per_atom": 7.0, "centre_eV": -3.25, "lower_mark_eV": -6.0, "upper_mark_eV": -0.7}, "Fe 3d": {"electrons_per_atom": 5.6, "centre_eV": -5.63, "lower_mark_eV": -7.7, "upper_mark_eV": -1.7}, "Sn 5s": {"electrons_per_atom": 0.6, "centre_eV": -8.6, "lower_mark_eV": -9.9, "upper_mark_eV": -3.8}, "Sn 5p": {"electrons_per_atom": 0.9, "centre_eV": -6.04, "lower_mark_eV": -8.8, "upper_mark_eV": -2.6}, "P 3p": {"electrons_per_atom": 1.0, "centre_eV": -5.2, "lower_mark_eV": -7.2, "upper_mark_eV": -2.4}, "O 2p": {"electrons_per_atom": 5.1, "centre_eV": -3.0, "lower_mark_eV": -7.1, "upper_mark_eV": -0.6}}, "states_at_the_fermi_level_per_eV_per_atom": 0.23, "mean_states_per_eV_per_atom_in_ranges_from_the_fermi_level": {"−1.5 to 0 eV": 0.78, "−0.3 to 0 eV": 0.52, "0 to 0.3 eV": 0.087, "0 to 1.5 eV": 0.017}, "shares_at_the_fermi_level_percent": {"O 2p": 68, "Co 3d": 28, "Fe 3d": 2, "the rest": 1}, "states_at_the_fermi_level_per_eV_per_atom_of_its_element": {"Co 3d": 1.15, "Fe 3d": 0.062, "Sn 5s": 0.001, "Sn 5p": 0.004, "P 3p": 0.003, "O 2p": 0.23}}, "ground_state": {"method": "r²SCAN+U", "program": "our DFT code", "energy_above_hull_meV_per_atom": 46, "magnetic_order": "ferrimagnetic", "kind_of_order_is_decided_in_this_method": false}, "notes_on_the_results": {"notes": ["Within 1.5 eV of the Fermi level the density of states, per eV and atom and averaged over about 0.1 eV, is highest (1.07) at −0.70 eV. Within 1.5 eV of the Fermi level it is lowest (0.000) at +1.30 eV.", "The remaining notes are on the crystal's structure and ground state.", "The crystal's structure is within 0.1 Å of space group R3.", "The crystal's relaxation began in space group R3 with 36 atoms in the primitive cell, and didn't keep that symmetry.", "The magnetic order is undecided, since the lowest states are too close to rank with confidence.", "The electrons with a U may settle in several states, and this is the lowest that a search found in this cell.", "The ground state's Fermi level lies about 0.1 eV below a gap of about 2.4 eV, with 1 hole between them for every 36 atoms. A functional without exact exchange, or a high symmetry, can spread out a carrier that the real crystal traps.", "The crystal comes out as a metal with its U, which suits insulators: a U favours moments, and an order of charges or orbitals that would open a gap can be missed."]}, "run_times": {"this_property": ["Our DFT code, r²SCAN+U single point with density of states (36 atoms, 5×5×5 k-mesh, 10×10×10 k-mesh for the density of states, spin-polarised): 26 min on 16 vCPUs (AMD EPYC)."]}}